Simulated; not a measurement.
{"formula": "Ru2TiIn", "space_group": "P4/mmm", "property": "electric field gradients and quadrupole couplings", "method": {"name": "r²SCAN", "program": "dft", "known_error": "In our tests on 74 crystals, 83 quadrupole couplings of various elements lay typically 10% from the measured ones, and within 25% four times in five, though small ones can be far off."}, "notes": ["The gradients are for atoms at rest. Vzz is the tensor's principal value of largest size. A coupling is the size of eQVzz/h, for the isotope's tabulated quadrupole moment Q (Stone, IAEA, INDC(NDS)-0833, 2021).", "Spin–orbit coupling is left out, which can move the gradients at and beside In. In our tests it moved some heavy elements' by next to nothing, and Bi's in Bi₂Se₃ by over half."], "caution": "Some of these results are doubtful; see the notes after them.", "values": {"sites": {"Ru": {"Vzz_1e21_V_per_m2": -2.34, "asymmetry": 0.0, "isotope": "101Ru", "quadrupole_coupling_size_MHz": 26.0, "highest_NQR_line_MHz": 7.8}, "Ti": {"Vzz_1e21_V_per_m2": 1.84, "asymmetry": 0.0, "isotope": "49Ti", "quadrupole_coupling_size_MHz": 11.0, "highest_NQR_line_MHz": 2.35}, "In": {"Vzz_1e21_V_per_m2": -0.92, "asymmetry": 0.0, "Vzz_axis": "along c", "isotope": "115In", "quadrupole_coupling_size_MHz": 17.1, "highest_NQR_line_MHz": 2.85}}}, "structure": {"cell": {"a": 3.111, "c": 6.375}, "sites": [["Ru", "2g", 0, 0, 0.2311], ["Ti", "1c", 0.5, 0.5, 0], ["In", "1d", 0.5, 0.5, 0.5]], "relaxed_in": "r²SCAN", "starting_structure": "a calculated one from the Alexandria database"}, "ground_state": {"method": "r²SCAN", "program": "dft", "energy_above_hull_meV_per_atom": 41, "magnetic_order": "none"}, "notes_on_the_results": {"notes": ["By Löwdin's projections, In's p orbital along the axis of Vzz holds 0.79 electrons, and the two across it 0.74 each on average. These counts move charge from anions to cations, so they compare only between sites with like neighbours, and to about 0.03 electron. In our tests an imbalance of under 0.2 electron followed the gradient poorly.", "At Ru and Ti, a coarser mesh of k-points may change the gradient by up to a quarter, or by 0.04 × 10²¹ V/m² where it is small."]}, "run_times": {"this_property": ["r²SCAN single point with electric field gradients (4 atoms, 15,552 k-points): 19 s on 16 vCPUs (Intel Xeon).", "r²SCAN single point with electric field gradients (4 atoms, 6,084 k-points): 23 s on 4 vCPUs (Intel Xeon).", "r²SCAN single point (4 atoms, 3,388 k-points): 21 s on 4 vCPUs (Intel Xeon).", "Together these used 8.0 vCPU-minutes."]}}